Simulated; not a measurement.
{"formula": "RbTlY2S4", "space_group": "P-6m2", "property": "effective masses", "method": {"name": "r²SCAN+rVV10 without spin–orbit coupling or phonons, as the bare bands' conductivity masses, averaged over each edge's carriers at 300 K", "program": "The DFT code and BoltzTraP2 26.3.1", "known_error": "Without spin–orbit coupling, masses in compounds of Tl, Pb, Bi, Po or At can be far off, and in our tests on two lead chalcogenides were about four times the measured ones or more."}, "notes": ["A carrier's mass is the harmonic mean over directions.", "The distance to the next band is the least at one k-point, among the states within 0.1 eV of the edge.", "Spin–orbit coupling on its heavy atoms can change the masses markedly.", "Values are capped at 50 mₑ. A heavier mass is only rough, and the interpolation's noise can make it far too light.", "The remaining notes are on the crystal's structure and ground state.", "The gap in r²SCAN+rVV10 is typically 20 to 30% too narrow, by our tests.", "With spin–orbit coupling a gap in r²SCAN+rVV10 is usually too narrow, so it needn't be nearer the real one than the gap without."], "caution": "Some of these results are doubtful; see the notes after them.", "structure": {"cell": {"a": 4.014, "c": 15.087}, "sites": [["Rb", "1a", 0, 0, 0], ["Tl", "1d", "1/3", "2/3", 0.5], ["Y", "2i", "2/3", "1/3", 0.2535], ["S", "2g", 0, 0, 0.3518], ["S", "2h", "1/3", "2/3", 0.1547]], "relaxed_in": "r²SCAN+rVV10", "starting_structure": "a calculated one from the Open Quantum Materials Database"}, "values": {"electron_mass_mₑ": 0.88, "electron_masses_by_direction_mₑ": {"in the ab plane": 0.59, "along c": "over 50"}, "electron_density_of_states_mass_mₑ": 3.1, "effective_density_of_conduction_states_at_300_K_per_cm3": 1.4e+20, "conduction_bottom_at": "M", "distance_to_the_next_conduction_band_eV": 0.11, "hole_mass_mₑ": 0.94, "hole_masses_by_direction_mₑ": {"in the ab plane": 1.9, "along c": 0.47}, "hole_density_of_states_mass_mₑ": 1.6, "effective_density_of_valence_states_at_300_K_per_cm3": 5e+19, "valence_top_at": "A", "distance_to_the_next_valence_band_eV": 0.49}, "ground_state": {"method": "r²SCAN+rVV10", "program": "dft", "energy_above_hull_meV_per_atom": 1, "magnetic_order": "none"}, "notes_on_the_results": {"notes": ["Electrons, whose edge lies at M: 0.59 mₑ in the ab plane and 150 along c, with a harmonic mean of 0.88. Their density-of-states mass, with all bands and valleys, is 3.09 mₑ. At the edge's own wavevector, the next band lies 0.19 eV higher. Among the states within 0.1 eV of the edge, that vertical distance falls to about 0.11 eV.", "With spin–orbit coupling the conduction bottom is at H, so the electrons' masses may differ from these."]}, "run_times": {"this_property": ["r²SCAN+rVV10 single point with band energies, 2 runs (8 atoms, 72 k-points): 14 s (bands at 1 k-point) and 18 s (bands at 28 k-points) on 4 vCPUs (Intel Xeon).", "r²SCAN+rVV10 single point with band energies, 4 runs (8 atoms, 72 k-points): from 8 s (bands at 242 k-points) to 16 s (bands at 320 k-points) on 16 vCPUs (Intel Xeon), summing to 49 s.", "BoltzTraP2, band interpolation and Boltzmann transport (8 atoms, 4 bands, 376 irreducible k-points): 4 s on 4 vCPUs (AMD EPYC).", "Together these used 15 vCPU-minutes."]}}